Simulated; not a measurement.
{"material": "amorphous SiO₂/largely crystalline HfO₂ with an oxide layer of 50% Tc and 50% Yb", "family": "dipole layers between amorphous silica and largely crystalline hafnia", "design": {"dopant": "Tc", "codopant": "Yb", "share": 50}, "added_cations_1e14_per_cm2": {"Tc": 3.63, "Yb": 3.63}, "method": "Learned potentials made this structure. NEP89 quenched the two films, and PET-MAD relaxed them, and then, with every mass set to 25 u, melted the middle of the stack at 5000 K, held it at 3200 K for 4.5 ps, cooled it to 1400 K in 9 ps and then to 100 K, and relaxed it. r²SCAN in VASP at 420 eV (PAW, Γ point, dipole correction) then relaxed it for up to 12 steps, towards 0.12 eV/Å. Atoms tagged 0 stayed where the potentials put them, and those tagged 2 moved as one body. A threshold shift is the vacuum step of a blank, which is the same stack with a layer of HfO₂, less this stack's. The learned potential is poor for open 4f shells, so it melted Lu in place of Yb, and only the DFT relaxation tells the two apart. There Yb is trivalent, with its 4f electrons held in the core, so their levels are left out of the gap. In trials with Tc alone, no chain of bonds joined the silica to the hafnia in 8 of 11 cells. The shift of such a cell is that of two separate faces with the oxide between them, and not of a bonded gate stack. Our DFT code has no PAW file of Eu, Gd or Yb with 4f in the core, so VASP calculated these cells. The undoped ones are our DFT code's.", "check_against_measurements": "This method missed its check: for six elements, differences between mean shifts were 0.32 V off, where 0.25 was allowed and predicting no change gives 0.44. That supports a large change's direction, and not its size. The other quantities are unchecked. No measured shift was compared for Tc. No measured shift was compared for Yb.", "limits": "There is no silicon channel, gate metal or fixed charge, and the layer was put at the interface by hand. The potentials have no explicit long-range electrostatics. PET-MAD's energies favour large dipoles more than r²SCAN's do, so it probably exaggerates differences between layers. The slab's free faces can set its gap. The melt's height is fixed by an assumed volume for each oxide, which the added thickness mostly repeats.", "note": "This is one small glass. Its step scatters from glass to glass by 0.6 to 1.2 V, depending on the layer, so only the mean of many is a prediction. A state's shares are of its weight inside VASP's PAW spheres, and another division would give other shares.", "zero_of_the_shifts": "The blank only adds HfO₂ to HfO₂, which should shift nothing, yet its vacuum step lies 0.26 ± 0.05 V from that of the stack with no layer, for an unknown cause. So the zero of these shifts is unsure by about that much, and those from the blank were mostly more negative than the measured ones.", "left_out_of_the_mean_because": "the gap was under 0.2 eV", "r2SCAN": {"vacuum_step_hafnia_less_silica_eV": 0.97, "slab_gap_eV": 0.017, "highest_filled_state_shares": {"O": 0.95, "Si": 0.0, "Hf": 0.05, "Tc": 0.0, "Yb": 0.0}, "lowest_empty_state_shares": {"O": 0.36, "Si": 0.0, "Hf": 0.0, "Tc": 0.62, "Yb": 0.01}, "threshold_shift_V": -1.744, "largest_force_left_eV_per_angstrom": 0.944, "dopants": {"Tc": {"effective_coordination_number": 4.11, "oxygen_bond_angstrom": 1.742, "share_of_its_oxygens_on_Si": 0.22, "share_of_its_oxygens_on_Hf": 0.22}, "Yb": {"effective_coordination_number": 5.23, "oxygen_bond_angstrom": 2.232, "share_of_its_oxygens_on_Si": 0.24, "share_of_its_oxygens_on_Hf": 0.57}}, "Si_O_Si_bridges": 44, "oxygens_on_one_Si": 8, "O_O_bonds": 0}, "structure_from_the_learned_potentials": {"cell_angstrom": [10.5, 10.5, 31.0], "elements": "O O O O O O Si O O O O Si O Si O O O O O O Si Si O O O Si O O Si Si O O Si O O O Si Si O O O Si O Si O Si O O O O O Si Si Si O O Si Si O Si O Si O Si O O O Si O O O Si O O O Hf O O O Hf Hf Hf O O O Hf Hf O O O O O O O O O O O Hf O O Hf O Hf O Hf O O Hf Hf O O Hf O O Hf Hf Hf O O O O O Hf Hf Hf O O O O O O Hf O O O Hf Hf O O Hf Hf O O O O O Tc O O O Tc Yb Tc O O O Yb O O Yb O O O O O O O O O Tc Yb", "tags": "1000110101101101010001000110101111010011010010111001100011011011001000101211222212112122121222211111122121122121211221122221211112122112111222121111111111111111111111111111", "positions_angstrom": [[10.397, 7.68, 10.808], [0.661, 9.747, 8.47], [6.392, 0.08, 6.205], [7.056, 6.276, 8.095], [9.169, 1.12, 11.956], [6.683, 4.544, 10.179], [3.548, 4.322, 8.717], [2.67, 0.374, 14.934], [1.014, 5.761, 5.847], [2.39, 8.541, 10.333], [3.852, 2.556, 17.837], [2.032, 4.522, 6.146], [3.901, 6.825, 11.808], [6.44, 9.373, 10.248], [0.21, 8.219, 6.352], [8.563, 2.108, 9.734], [8.786, 9.761, 7.195], [3.689, 5.343, 9.905], [6.623, 9.384, 8.62], [3.448, 2.837, 9.364], [7.683, 5.137, 9.026], [3.615, 8.367, 11.399], [4.848, 4.446, 7.748], [6.923, 8.059, 6.27], [3.56, 4.6, 5.494], [10.271, 6.332, 9.85], [5.008, 4.534, 12.185], [0.083, 6.417, 8.259], [1.72, 9.889, 9.694], [8.781, 2.547, 8.22], [7.376, 8.345, 11.137], [2.464, 4.495, 12.167], [2.457, 7.689, 13.887], [3.109, 8.868, 12.884], [0.452, 0.403, 6.092], [0.734, 2.715, 11.179], [10.4, 6.648, 6.649], [6.131, 1.59, 6.773], [0.748, 5.206, 10.439], [0.195, 9.383, 13.037], [1.228, 3.154, 5.697], [0.902, 4.234, 11.738], [7.602, 1.926, 7.332], [0.953, 1.858, 6.658], [6.362, 7.478, 13.544], [5.069, 4.354, 6.141], [8.74, 5.886, 10.012], [4.928, 9.058, 10.757], [6.97, 2.62, 11.85], [2.431, 1.623, 7.268], [10.278, 2.245, 7.712], [0.275, 1.298, 11.784], [7.879, 1.541, 11.078], [3.51, 1.493, 8.46], [5.62, 2.829, 5.821], [5.017, 1.381, 7.926], [7.546, 8.125, 12.742], [6.588, 4.196, 11.795], [8.871, 6.285, 6.162], [3.709, 5.254, 11.506], [0.913, 0.188, 10.821], [7.275, 6.494, 6.504], [7.295, 4.909, 13.048], [0.002, 7.901, 12.419], [2.263, 4.556, 7.758], [8.531, 4.134, 8.088], [6.87, 0.342, 10.744], [10.399, 9.663, 7.025], [6.222, 5.468, 5.749], [3.064, 0.186, 9.269], [0.013, 2.75, 18.151], [7.186, 9.444, 7.084], [0.646, 1.111, 21.875], [4.2, 10.283, 25.493], [2.685, 1.188, 19.749], [9.596, 10.455, 21.497], [9.436, 2.636, 23.492], [7.696, 7.843, 25.448], [7.702, 10.285, 25.496], [5.947, 3.884, 25.076], [5.718, 7.044, 20.687], [7.698, 1.225, 23.971], [5.898, 3.926, 17.625], [1.086, 10.041, 18.481], [4.197, 2.59, 25.443], [10.018, 0.711, 17.903], [4.202, 6.47, 23.97], [9.449, 0.106, 23.682], [7.716, 1.523, 14.925], [4.196, 5.033, 25.501], [2.022, 2.693, 15.774], [2.442, 2.63, 23.491], [0.702, 5.03, 25.506], [9.444, 7.884, 23.49], [5.951, 0.107, 23.679], [1.38, 4.752, 19.42], [7.669, 0.531, 21.805], [6.339, 2.934, 20.033], [3.085, 6.99, 17.893], [7.515, 6.34, 21.645], [3.882, 8.825, 17.89], [5.951, 9.135, 25.068], [5.945, 2.633, 23.488], [3.171, 9.703, 19.508], [7.697, 5.035, 25.505], [9.396, 5.762, 21.133], [4.549, 3.768, 15.247], [0.692, 2.588, 25.446], [9.446, 3.885, 25.08], [4.417, 2.263, 20.186], [5.95, 5.354, 23.686], [6.698, 6.488, 18.813], [7.699, 6.473, 23.976], [1.055, 6.879, 17.579], [9.587, 1.181, 19.875], [2.452, 9.132, 25.068], [0.703, 6.467, 23.973], [8.143, 2.832, 19.31], [2.14, 7.876, 19.65], [2.458, 7.879, 23.484], [7.691, 2.592, 25.448], [4.206, 7.841, 25.441], [9.45, 5.358, 23.693], [2.603, 5.594, 20.881], [4.198, 1.221, 23.968], [0.139, 8.218, 18.907], [5.286, 0.337, 19.512], [10.341, 4.473, 12.883], [0.776, 6.072, 21.791], [0.707, 7.838, 25.44], [9.082, 9.343, 18.056], [2.45, 5.352, 23.683], [9.45, 9.136, 25.073], [4.3, 6.234, 21.866], [6.583, 9.784, 16.137], [0.7, 10.279, 25.499], [5.835, 10.151, 21.456], [10.411, 4.952, 17.906], [3.117, 3.648, 20.889], [2.447, 0.104, 23.68], [0.698, 1.22, 23.973], [2.448, 3.884, 25.076], [4.5, 1.14, 21.821], [5.951, 7.882, 23.484], [4.388, 8.771, 20.944], [1.203, 6.998, 13.04], [0.04, 0.27, 15.768], [6.588, 5.426, 17.406], [1.621, 8.577, 15.007], [7.348, 5.599, 15.779], [9.401, 3.86, 20.613], [3.34, 3.466, 16.461], [6.96, 9.872, 18.347], [6.837, 0.128, 14.638], [8.314, 4.452, 18.079], [10.127, 5.051, 15.995], [3.467, 6.685, 14.556], [9.108, 5.328, 14.243], [7.773, 9.637, 13.437], [9.022, 7.367, 13.038], [1.057, 2.603, 20.266], [4.093, 6.167, 19.406], [9.61, 6.412, 19.265], [5.359, 0.55, 13.989], [2.753, 5.0, 16.99], [10.085, 8.736, 20.75], [0.92, 1.223, 13.287], [6.833, 8.786, 20.24], [5.13, 6.312, 16.716], [7.952, 1.257, 17.969], [1.159, 10.337, 14.511], [5.414, 5.838, 14.428]]}, "structure_after_r2SCAN": {"cell_angstrom": [10.5, 10.5, 31.0], "elements": "O O O O O O Si O O O O Si O Si O O O O O O Si Si O O O Si O O Si Si O O Si O O O Si Si O O O Si O Si O Si O O O O O Si Si Si O O Si Si O Si O Si O Si O O O Si O O O Si O O O Hf O O O Hf Hf Hf O O O Hf Hf O O O O O O O O O O O Hf O O Hf O Hf O Hf O O Hf Hf O O Hf O O Hf Hf Hf O O O O O Hf Hf Hf O O O O O O Hf O O O Hf Hf O O Hf Hf O O O O O Tc O O O Tc Yb Tc O O O Yb O O Yb O O O O O O O O O Tc Yb", "tags": "1000110101101101010001000110101111010011010010111001100011011011001000101211222212112122121222211111122121122121211221122221211112122112111222121111111111111111111111111111", "positions_angstrom": [[10.489, 7.614, 10.804], [0.661, 9.747, 8.47], [6.392, 0.08, 6.205], [7.056, 6.276, 8.095], [9.158, 1.065, 11.949], [6.712, 4.583, 10.217], [3.548, 4.322, 8.717], [2.639, 0.366, 14.901], [1.014, 5.761, 5.847], [2.43, 8.54, 10.31], [4.117, 2.339, 17.859], [2.032, 4.522, 6.146], [3.952, 6.812, 11.768], [6.477, 9.36, 10.251], [0.21, 8.219, 6.352], [8.595, 2.116, 9.734], [8.786, 9.761, 7.195], [3.7, 5.342, 9.9], [6.623, 9.384, 8.62], [3.448, 2.837, 9.364], [7.683, 5.137, 9.026], [3.658, 8.347, 11.367], [4.848, 4.446, 7.748], [6.923, 8.059, 6.27], [3.56, 4.6, 5.494], [10.296, 6.28, 9.849], [5.035, 4.513, 12.186], [0.083, 6.417, 8.259], [1.724, 9.881, 9.696], [8.781, 2.547, 8.22], [7.43, 8.322, 11.118], [2.476, 4.509, 12.148], [2.572, 7.625, 13.874], [3.183, 8.825, 12.868], [0.452, 0.403, 6.092], [0.755, 2.653, 11.272], [10.4, 6.648, 6.649], [6.131, 1.59, 6.773], [0.719, 5.09, 10.399], [0.229, 9.298, 13.037], [1.228, 3.154, 5.697], [0.918, 4.199, 11.757], [7.602, 1.926, 7.332], [0.953, 1.858, 6.658], [6.529, 7.354, 13.57], [5.069, 4.354, 6.141], [8.741, 5.915, 9.994], [4.968, 9.042, 10.733], [7.008, 2.629, 11.843], [2.431, 1.623, 7.268], [10.278, 2.245, 7.712], [0.266, 1.232, 11.844], [7.899, 1.544, 11.065], [3.51, 1.493, 8.46], [5.62, 2.829, 5.821], [5.017, 1.381, 7.926], [7.638, 8.07, 12.726], [6.62, 4.206, 11.837], [8.871, 6.285, 6.162], [3.745, 5.238, 11.507], [0.933, 0.149, 10.858], [7.275, 6.494, 6.504], [7.317, 4.882, 13.132], [0.086, 7.814, 12.42], [2.263, 4.556, 7.758], [8.531, 4.134, 8.088], [6.907, 0.334, 10.728], [10.399, 9.663, 7.025], [6.222, 5.468, 5.749], [3.064, 0.186, 9.269], [0.175, 2.581, 18.301], [7.186, 9.444, 7.084], [0.898, 0.888, 21.95], [4.445, 10.08, 25.564], [2.947, 1.022, 19.812], [9.829, 10.26, 21.614], [9.681, 2.433, 23.562], [7.941, 7.639, 25.518], [7.947, 10.082, 25.566], [6.192, 3.68, 25.146], [5.954, 6.876, 20.845], [7.944, 1.022, 24.041], [5.907, 3.95, 17.96], [1.268, 9.864, 18.678], [4.443, 2.387, 25.513], [10.223, 0.518, 18.091], [4.447, 6.267, 24.04], [9.694, -0.097, 23.752], [8.089, 1.419, 14.966], [4.442, 4.83, 25.572], [2.263, 2.704, 15.885], [2.687, 2.426, 23.561], [0.948, 4.826, 25.576], [9.689, 7.68, 23.56], [6.196, -0.096, 23.749], [1.627, 4.596, 19.52], [7.915, 0.375, 21.896], [6.596, 2.736, 20.147], [3.271, 6.816, 18.144], [7.751, 6.155, 21.739], [4.117, 8.626, 18.091], [6.197, 8.932, 25.138], [6.19, 2.43, 23.558], [3.417, 9.519, 19.691], [7.942, 4.831, 25.576], [9.632, 5.569, 21.283], [4.827, 3.698, 15.347], [0.938, 2.384, 25.516], [9.691, 3.681, 25.15], [4.67, 2.051, 20.302], [6.196, 5.151, 23.756], [6.924, 6.462, 18.911], [7.944, 6.27, 24.046], [1.248, 6.69, 17.759], [9.799, 1.015, 20.022], [2.698, 8.929, 25.139], [0.948, 6.264, 24.043], [8.382, 2.643, 19.436], [2.364, 7.718, 19.819], [2.703, 7.676, 23.554], [7.937, 2.388, 25.519], [4.451, 7.637, 25.512], [9.696, 5.154, 23.764], [2.861, 5.349, 21.039], [4.444, 1.018, 24.038], [0.337, 8.031, 19.089], [5.547, 0.156, 19.64], [10.377, 4.502, 12.906], [1.019, 5.857, 21.882], [0.953, 7.635, 25.51], [9.29, 9.145, 18.27], [2.696, 5.148, 23.753], [9.695, 8.933, 25.144], [4.542, 6.02, 21.98], [6.962, 9.695, 16.176], [0.946, 10.076, 25.569], [6.102, 9.967, 21.589], [10.592, 4.792, 18.09], [3.372, 3.432, 20.968], [2.692, -0.1, 23.75], [0.943, 1.016, 24.043], [2.694, 3.68, 25.146], [4.736, 0.929, 21.916], [6.197, 7.679, 23.554], [4.653, 8.587, 21.088], [1.3, 6.939, 13.045], [0.11, 0.104, 15.909], [6.808, 5.315, 17.578], [1.714, 8.535, 14.975], [7.509, 5.401, 15.885], [9.646, 3.707, 20.672], [3.63, 3.369, 16.566], [7.18, 9.676, 18.469], [7.13, 0.081, 14.714], [8.436, 4.305, 18.209], [10.212, 4.92, 16.169], [3.612, 6.636, 14.527], [9.221, 5.268, 14.408], [7.878, 9.567, 13.424], [9.102, 7.308, 13.012], [1.296, 2.398, 20.379], [4.351, 5.984, 19.573], [9.797, 6.226, 19.415], [5.654, 0.594, 14.159], [3.126, 4.898, 17.174], [10.286, 8.514, 20.92], [0.785, 1.176, 13.4], [7.085, 8.615, 20.384], [5.373, 6.232, 16.818], [8.185, 1.075, 18.106], [1.138, 10.264, 14.557], [5.566, 5.812, 14.605]]}, "run_times": ["melt and quench of 2 cells with the learned potential PET-MAD, 64 runs (172 atoms): 3,918 to 6,129 s each on 4 vCPUs (AMD EPYC).", "r²SCAN relaxation in VASP, 125 runs (172 atoms): 1,512 to 23,569 s each on 16 vCPUs (AMD EPYC, Intel Xeon).", "HSE06 single point in VASP, 4 runs (172 atoms): 1,584 to 2,868 s each on 16 vCPUs (AMD EPYC).", "r²SCAN relaxation in VASP, with no result as it passed its time limit, 2 runs: 24,004 s each on 16 vCPUs (AMD EPYC)."]}